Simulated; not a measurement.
{"fragment": "CH2OH", "formula": "CH3O", "covered_by": "PhEt*, 2 in the cell, or 1.2 a nm²", "abbreviations": {"PhEt": "ethylbenzene, C8H10"}, "face": "Mo(321)", "about": "Part of a network of reactions for the thermal atomic layer deposition of Mo on itself. The slab was cut from the crystal at rev-vdW-DF2's lattice (a = 3.149 Å), and is 8.2 Å thick, with its lowest 45% of atoms held. It has narrow (110) terraces, between close-packed steps. In rev-vdW-DF2's tests of this slab with Cl, CO and an adatom, a finer k-mesh than the energies' moved an energy of adsorption by up to 0.02 eV (0.9%), a wider cell (where the site was the same) by 0.010 eV (0.5%), and more held layers by 0.007 eV (0.4%), where the percentages are of those energies' mean size.", "method": "Plane-wave PAW DFT in our DFT code. rev-vdW-DF2 made the structures and vibrations, from starts that learned potentials proposed, and r²SCAN+rVV10, optB88-vdW and RPBE are single points on those structures. optB88-vdW is close kin to rev-vdW-DF2, so their agreement shows little. RPBE has no dispersion, so it binds large fragments too weakly, to the slab and to each other. A star marks what is adsorbed. Energies are electronic, with no zero-point energy unless they say so. PET-MAD ran with D3 dispersion. The slab is Mo99, with its lowest 45 atoms held, in a cell of 1.67 nm² by 27.5 Å, with a dipole correction. Its k-mesh is 2×2 shifted for structures and 2×2 shifted for energies, which are extrapolated from a Gaussian smearing of 0.2 eV. Each energy had a search for lower electronic states. rev-vdW-DF2's also tested for a magnet, and the other methods have spin only where it found one. In a bond or a structure the slab's atoms are marked (s) and the layer's (l), and z is from the slab's highest atom under the layer alone. Atoms count as bonded within 1.22 times the sum of their covalent radii plus 0.1 Å, and hollows of different stacking aren't told apart. Wavenumbers are with the slab held still, so by the reduced mass the stretch of a bond to one of its atoms is too low, by up to about half where that atom is much the lighter. The layer is held still too, so the stretch of a heavy atom's bond to one of its light atoms can be several times too low. The layer's copies are spectators, and whatever the equation names is added to them. Every structure has that same count, which stay whole on the slab but are arranged anew, and its energy is taken against the layer alone, as its own search arranged it, which needn't be the lowest way. What is added can squeeze the spectators into the rest of a small cell, which can cost more than on a wide face at this coverage. Only a metal atom that is added, bare or in a complex, may bond to spectators, and not if one of its ligands is their like. Any other bond to one counts as another species, and so as another step. Whether such a layer would form, or last at a process's temperature, isn't tested here.", "the_layer_alone_in_rev-vdW-DF2": {"copies_by_their_bonds": {"C to 1 Mo (×2); C to 2 Mo (×4)": 1, "C to 1 Mo (×3); C to 2 Mo (×4); H to 1 Mo": 1}}, "known_errors": ["Against 9 binding energies of H, O and small molecules on Ru, Rh and Ir, derived from measurements, the mean absolute error was 0.33 eV (29% of the mean size) in rev-vdW-DF2, 0.49 (43%) in r²SCAN+rVV10, 0.33 (29%) in optB88-vdW and 0.29 (25%) in RPBE. In rev-vdW-DF2, all of them were too strong. RPBE's error is mostly that of NH₃ and two alkanes, which it binds too weakly or not at all. In rev-vdW-DF2, 7 differences between them of over 0.2 eV (0.61 on average) were 25% off, and 100% had the right sign. So rev-vdW-DF2 missed our pass mark (0.2 eV and 25%, with differences under 50% off and 85% right in sign). Trends between faces are barely tested. No measured case had a halogen, a precursor or a large ligand, or was on Mo or a compound.", "That check is of clean faces. Among spectators only two values were checked, water's binding among O on Ru and CO's barrier to burning among O on Rh (with 0.44 of a layer, against the measured 0.5), and the mean absolute error was 0.18 eV (20% of the mean size) in rev-vdW-DF2, 0.33 (37%) in r²SCAN+rVV10, 0.18 (21%) in optB88-vdW and 0.27 (30%) in RPBE. These are too few for a pass.", "A lower arrangement may exist. A fragment that is no step's reactant has seldom had such a start.", "Of 161 random states and tops on covered faces, a search twice as long from another seed found one lower by over 0.1 eV for 29 (18%), by 1.12 eV at most, and only a higher one for 25. It found one for 1 of the 2 that had none.", "In 14 random cases with no spin in the narrower cells, VASP's r²SCAN+rVV10 gave the saddles' heights over their two ends within 0.008 eV of this program's on average (1.0% of their mean size), and 0.04 eV at worst."], "search": "The learned potential PET-MAD relaxed 65 starts, and then 32 changes to the lowest. Some were set aside, as a spectator broke up (4 starts); it bonded to a spectator (2 starts). Another learned potential relaxed the lowest again. DFT relaxed 4 of the proposed structures.", "reaction": "CH4(g) + H2O(g) → CH2OH* + 1.5 H2(g)", "its_energy_eV": {"covered": {"rev-vdW-DF2": 0.37, "r²SCAN+rVV10": 0.34, "optB88-vdW": 0.35, "RPBE": 1.13, "range": "0.79 eV, 144% of their mean size (0.03 eV without RPBE)", "signs": "agree"}, "clean": {"rev-vdW-DF2": 0.3, "r²SCAN+rVV10": 0.24, "optB88-vdW": 0.29, "RPBE": 0.98}}, "rise_from_the_clean_face_eV": {"rev-vdW-DF2": 0.07, "r²SCAN+rVV10": 0.1, "optB88-vdW": 0.06, "RPBE": 0.15, "range": "0.09 eV, of values near zero (0.04 eV without RPBE)", "signs": "agree"}, "in_rev-vdW-DF2": {"bonded": "C to 2 Mo; O to 1 Mo", "bonded_on_the_clean_face": "C to 2 Mo; O to 1 Mo", "bonds_to_the_slab_Å": {"C1–Mo(s)": [2.35, 2.35], "O4–Mo(s)": [2.22]}, "own_bonds_Å": {"C1–H2": 1.11, "C1–H3": 1.1, "C1–O4": 1.48, "O4–H5": 1.0}, "bader_charge_e": -0.49, "bader_charges_e": {"C1": -0.01, "H2": 0.01, "H3": 0.03, "O4": -1.05, "H5": 0.53}, "work_function_eV": {"the_layer_alone": 3.6, "with_it": 3.54}, "wavenumbers_cm-1": "86 98 136 295 346 512 629 825 1035 1089 1261 1370 2856 3013 3150", "to_the_nearest_spectators_Å": ["H2–H(l) 2.46", "H2–H(l) 2.64"], "structure_Å": "C1 0.00 0.00 1.82; H2 0.39 1.02 2.04; H3 0.29 -0.68 2.63; O4 -1.47 0.03 1.85; H5 -1.78 0.82 1.31; Mo(s) -0.99 -1.10 0.00; Mo(s) 1.36 0.16 -0.09; H(l) 0.74 3.41 1.57; H(l) 2.88 1.88 1.86"}, "notes": ["Some of the clean face's values are from a cell of another width."], "run_times": ["a search for a fragment's layers with the learned potential PET-MAD (225 atoms): 5,498 s on 16 vCPUs (AMD EPYC).", "anneals by molecular dynamics, and relaxations with a learned potential, and not DFT (135 atoms): 91 s on one shared H100.", "relaxations with a learned potential, and not DFT, 2 runs (135 to 140 atoms): 1 to 2 s each on one shared H100.", "rev-vdW-DF2 relaxation of a slab in our DFT code, 8 runs (135 to 140 atoms): 321 to 758 s each on 16 vCPUs (AMD EPYC, Intel Xeon).", "rev-vdW-DF2 single point on a slab in our DFT code, with a search for lower electronic states, 3 runs (135 to 140 atoms): 79 to 1,316 s each on 16 vCPUs (AMD EPYC, Intel Xeon).", "a search for a fragment's poses with the learned potential PET-MAD (104 atoms): 198 s on 16 vCPUs (AMD EPYC).", "a search for a fragment's poses among spectators with the learned potential PET-MAD (140 atoms): 492 s on 16 vCPUs (AMD EPYC).", "r²SCAN+rVV10 single point on a slab in our DFT code, with a search for lower electronic states, 2 runs (135 to 140 atoms): 502 to 630 s each on 16 vCPUs (AMD EPYC, Intel Xeon).", "optB88-vdW single point on a slab in our DFT code, with a search for lower electronic states, 2 runs (135 to 140 atoms): 80 to 86 s each on 16 vCPUs (AMD EPYC).", "RPBE single point on a slab in our DFT code, with a search for lower electronic states, 2 runs (135 to 140 atoms): 60 to 163 s each on 16 vCPUs (AMD EPYC, Intel Xeon).", "rev-vdW-DF2 force constants of an adsorbate by finite differences in our DFT code (140 atoms): 2,490 s on 16 vCPUs (Intel Xeon)."]}